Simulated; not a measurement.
{"formula": "Cs4KLiFe2F12", "space_group": "R-3m", "property": "vacancy", "of": {"defect": "Fe vacancy", "ends_as": "Li on Fe's site beside a vacancy of Li", "charge": 0}, "method": {"name": "r²SCAN+U (U = 2.5 eV on Fe) supercell, relaxed in a fixed cell", "program": "dft", "known_error": ""}, "notes": ["It is in an antiferromagnetic supercell of 60 atoms that repeats every 10.9 Å.", "With a U, the energy of elemental Fe has a shift that is fitted to measured formation enthalpies.", "In the compound the chemical potential of Fe is at most its element's, and wherever it is lower, the vacancy costs less by as much.", "Only the neutral defect was calculated, though in a crystal with a gap a charged one may cost less.", "The remaining notes are on the crystal's structure and ground state.", "In our tests on five chlorides and bromides, the gap in r²SCAN with a U was up to 1.5 eV too narrow. We have tested no fluoride, whose gap may be several eV too narrow.", "r²SCAN+U can choose the wrong magnetic order, or give one to a crystal that really has none."], "caution": "The crystal's structure or ground state is in some doubt; see the notes after the results.", "values": {"formation_energy_with_its_atom_put_in_its_element_eV": 11.85, "element_as": "Fe's fitted energy", "change_of_net_moment_muB": 2.0}, "structure": {"cell": {"a": 6.344, "c": 30.877}, "sites": [["Cs", "6c", 0, 0, 0.1333], ["Cs", "6c", 0, 0, 0.2855], ["K", "3a", 0, 0, 0], ["Li", "3b", 0, 0, 0.5], ["Fe", "6c", 0, 0, 0.4159], ["F", "18h", 0.1384, 0.8616, 0.4565], ["F", "18h", 0.1457, 0.8543, 0.6184]], "relaxed_in": "r²SCAN+U (U = 2.5 eV on Fe)", "starting_structure": "a calculated one from the Materials Project"}, "ground_state": {"method": "r²SCAN+U", "program": "dft", "energy_above_hull_meV_per_atom": 0, "magnetic_order": "antiferromagnetic", "kind_of_order_is_decided_in_this_method": false}, "notes_on_the_results": {"notes": ["Relaxing moves the nearest atoms: 6 F by between 0.15 Å inwards and 0.28 Å outwards. One Li atom moves into the empty site and leaves its own, so the defect is an antisite beside a vacancy of Li. The distances that shorten by 0.4 Å or more, to under 3.6 Å, are 1 F–Li from 3.99 to 2.05 Å, 1 F–Li from 3.99 to 2.31 Å, 1 F–Li from 3.99 to 2.42 Å and 2 F–F from 2.78 to 1.98 Å.", "The crystal's gap in r²SCAN+U is 4.02 eV, and the vacancy leaves 1.0 electrons in it, about 0.4 eV above the valence band, and 1.0 empty states in it, about 0.5 eV above the valence band, and 2.0 empty states in it, about 1.4 eV above the valence band, and 3.0 empty states in it, about 2.7 eV above the valence band, and 1.0 empty states in it, about 3.5 eV above the valence band. Further filled levels lie up to about 0.2 eV above the valence band.", "If Fe's charge in the crystal is +3, as was assumed, its vacancy leaves three holes. A U can hold them on single atoms, so relaxations were started with them on chosen atoms, and with none chosen. In the lowest, they go partly to 1 Fe at 5.2 Å from the empty site. The moment within that atom's sphere is 3.4 μB, against 4.1 in the crystal. Every start ended in that state. No start put a lone hole on a single anion. Other placements may be lower.", "One Cs lies 7.3 Å away, about as far as the supercell reaches, yet its bond to one F, which is 5.1 Å from the defect, goes from 3.37 to 3.18 Å. So the distortion may be that of the defect and its copies together, and a lone one's may differ. A learned potential (PET-OMat) gave DFT its first guess. It also pushed the atoms around this vacancy to look for other minima, and the lowest that it reached in that way led DFT to the form that counts. Such a search can miss a still lower one. Four further starting structures for DFT had a new bond between two of the vacancy's anions, or one anion moved into the empty site. Those gave no clearly lower form. Also relaxed: the same site from a starting structure with bonded anions, 0.20 eV higher (its largest move is Li's 2.22 Å and its shortest new contact is F–F at 1.97 Å); the same site from its first guess, 0.42 eV higher (its largest move is Li's 1.38 Å and its shortest new contact is F–F at 1.98 Å); the same site from a starting structure with bonded anions, 0.52 eV higher (its largest move is F's 0.65 Å and its shortest new contact is F–F at 1.99 Å); the same site from a starting structure with an anion in the empty site, 0.83 eV higher.", "The remaining notes are on the crystal's structure and ground state.", "The magnetic order is undecided, since the lowest states are too close to rank with confidence.", "The gap depends on the order: in r²SCAN+U and on the same k-points, another state, with a net moment of 10.0 μB per formula unit, has a gap that is 0.08 eV narrower."]}, "run_times": {"this_property": ["The learned potential PET-OMat, relaxations of a supercell with a vacancy (59 atoms, 1 defect position): 66 s on 16 vCPUs (AMD EPYC).", "r²SCAN+U relaxation in a fixed cell, 13 runs (6 k-points, spin-polarised): from 63 s (60 atoms, 6 steps) to 3.2 min (59 atoms, 20 steps) on 16 vCPUs (AMD EPYC), summing to 28 min.", "r²SCAN+U single point, 2 runs (20 atoms, spin-polarised): 28 s (18 k-points) and 54 s (60 k-points) on 4 vCPUs (AMD EPYC).", "r²SCAN+U single point (59 atoms, 20 k-points, spin-polarised): 2.1 min on 16 vCPUs (AMD EPYC).", "Together these used 8.4 vCPU-hours.", "Its runs, timed or not, include those on the perfect crystal, but not any shared ones behind its element's energy."]}}